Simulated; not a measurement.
{"formula": "CsYHgSe3", "space_group": "Cmcm", "property": "an insulator's quasiparticle gap, as photoemission measures it", "method": {"name": "G₀W₀, starting from the crystal as relaxed in r²SCAN+rVV10", "program": "dft", "settings": {"start": "r²SCAN"}, "as_run": ["G₀W₀ from r²SCAN, by the DFT code, on the structure that r²SCAN+rVV10 relaxed in the DFT code, with the screening's full dependence on frequency and without spin–orbit coupling or phonons."], "by_quantity": ["band gap, least direct gap: G₀W₀ from r²SCAN"], "in_general": "One step of many-body perturbation theory corrects a starting functional's band edges for screened exchange and correlation. Excitons, phonons and spin–orbit coupling, which usually lower absorption edges, are left out. Started from r²SCAN it averaged 0.1 eV above 24 simple solids' measured gaps, and started from HSE06 0.3, scattering by 0.2. From r²SCAN, shallow filled d levels left gaps too narrow, by 1.4 eV in CuCl and 0.5 in ZnO, probably partly because our basis is incomplete. The DFT code calculates the quasiparticle levels. Our own scripts extrapolate them in plane waves and k-points, interpolate the corrections onto the crystal's denser bands, and for heavy atoms may estimate spin–orbit coupling from its effect in r²SCAN."}, "notes": ["G₀W₀ from r²SCAN, by the DFT code, on the structure that r²SCAN+rVV10 relaxed in the DFT code, with the screening's full dependence on frequency and without spin–orbit coupling or phonons."], "values": {"band_gap_by_G₀W₀_from_r²SCAN_in_eV": 2.83, "least_direct_gap_by_G₀W₀_from_r²SCAN_in_eV": 2.83, "excess_of_the_least_direct_gap_over_the_band_gap_by_G₀W₀_from_r²SCAN_in_eV": 0}, "structure": {"cell": {"a": 4.237, "b": 15.836, "c": 11.044}, "sites": [["Cs", "4c", 0, 0.2563, 0.25], ["Y", "4a", 0, 0, 0], ["Hg", "4c", 0, 0.549, 0.25], ["Se", "4c", 0, 0.9401, 0.25], ["Se", "8f", 0, 0.3777, 0.5401]], "relaxed_in": "r²SCAN+rVV10", "starting_structure": "a measured one from the Crystallography Open Database"}, "notes_on_the_results": {"notes": ["Band gap by G₀W₀: 2.83 eV, direct, at Γ.", "In r²SCAN without rVV10, G₀W₀'s two edge states lie 1.88 eV apart. With bare exact exchange in place of r²SCAN's exchange and correlation they would lie 7.7 eV apart, so screening takes back 4.9 eV. The quasiparticles' weights Z are 0.77 at the top and 0.80 at the bottom.", "Convergence: 20 k-points, with the screening and the empty bands cut off at 100 eV, give an unconverged 2.70 eV. Extrapolating the mesh, from 10 and 20 points, changes that by +0.03 eV. Extrapolating the basis, by runs with harder PAW files and cutoffs of up to 260 eV on a coarser mesh, and by a remainder that is fitted to higher cutoffs in small cells, changes it by +0.10 eV. The numerical error is about ±0.06 eV, mostly from the basis.", "Spin–orbit coupling narrows r²SCAN's gap by 0.09 eV, and with its effect on each edge G₀W₀ would give about 2.74 eV."], "on_the_method": {"caveats": ["The numerical error is about ±0.06 eV, mostly from the basis."], "uncertainty_of_the_calculation": {"band gap": "0.06 eV"}}}, "run_times": {"this_calculation": ["G₀W₀@r²SCAN quasiparticle energies with their ground state, 3 runs (12 atoms): from 35 s (4 k-points, 929 bands, 100 eV screening cutoff) to 75 s (4 k-points, 993 bands, 105 eV screening cutoff) on 4 vCPUs (AMD EPYC), summing to 2.9 min.", "G₀W₀@r²SCAN quasiparticle energies with their ground state, 2 runs (12 atoms): 28 s (20 k-points, 929 bands, 100 eV screening cutoff) and 49 s (4 k-points, 1,871 bands, 165 eV screening cutoff) on 16 vCPUs (AMD EPYC).", "G₀W₀@r²SCAN quasiparticle energies with their ground state (12 atoms, 4 k-points, 3,615 bands, 260 eV screening cutoff): 97 s on 60 vCPUs (AMD EPYC).", "r²SCAN+rVV10 single point with band energies (12 atoms, 24 k-points, bands at 8 k-points): 10 s on 4 vCPUs (AMD EPYC).", "r²SCAN single point, 2 runs (12 atoms): 8 s (24 k-points) and 15 s (120 k-points) on 4 vCPUs (AMD EPYC).", "r²SCAN single point with band energies (12 atoms, 24 k-points, bands at 49 k-points): 21 s on 16 vCPUs (Intel Xeon).", "r²SCAN single point with band energies (12 atoms, 24 k-points, bands at 4 k-points): 8 s on 4 vCPUs (AMD EPYC).", "r²SCAN+SOC single point with band energies (12 atoms, 24 k-points, with a search for the band edges over many further k-points): 21 s on 16 vCPUs (Intel Xeon).", "Together these used 2.4 vCPU-hours."]}}